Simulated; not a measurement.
{"material": "amorphous C₅₃B₄₇ at 2.710 g/cm³", "nominal_atomic_percent": {"B": 47.0, "C": 53.0}, "how_its_cells_were_made": "Learned potentials (NEPs) cooled 6 melts of about 100 atoms (starting temperature 3700 to 3900 K) at 8.1 to 34 K/ps, at the stated density. Of several coolings of each, the amorphous one of lowest energy was annealed by the learned potential PET-MAD. The amorphous ones were 6 from NEP89. VASP, in r²SCAN+rVV10 without spin, then relaxed each glass's atoms at 0 K. Springs hindered gas molecules from forming while it was hot. The density is an input. So fast a quench leaves far more dangling bonds than a real film has, and the composition may really crystallise or unmix.", "cell": "Number 1 of 6. One cell's values scatter about the glass's.", "atoms_in_the_cell": {"B": 46, "C": 52}, "structure": {"method": "A learned potential's quench, last relaxed in r²SCAN+rVV10 by our DFT code.", "cubic_cell_side_angstrom": 8.825, "positions_angstrom": {"B": [[8.04, 3.66, 6.18], [7.18, 8.5, 2.38], [2.11, 7.81, 1.17], [0.97, 0.6, 4.69], [1.38, 1.15, 2.06], [7.82, 2.45, 8.07], [2.23, 8.33, 7.59], [7.94, 6.76, 4.25], [4.63, 1.58, 3.52], [1.5, 4.38, 7.86], [6.52, 8.17, 7.9], [1.41, 5.99, 8.74], [8.18, 1.65, 5.43], [2.52, 5.99, 5.81], [2.21, 1.73, 0.58], [1.95, 5.44, 3.15], [4.5, 4.15, 4.31], [1.1, 3.81, 1.18], [5.53, 6.65, 3.3], [8.54, 7.49, 6.21], [8.63, 5.12, 4.27], [5.74, 4.33, 8.53], [3.3, 4.67, 0.97], [4.99, 7.86, 7.12], [3.64, 8.06, 2.57], [0.13, 2.45, 6.76], [3.6, 0.86, 5.08], [6.4, 1.6, 7.45], [5.63, 5.85, 1.49], [5.86, 2.22, 1.06], [1.35, 7.71, 3.57], [2.86, 2.26, 7.21], [4.25, 0.71, 8.61], [8.78, 8.03, 8.79], [8.32, 6.5, 2.0], [5.1, 1.45, 6.24], [8.0, 1.05, 6.98], [3.8, 7.3, 0.9], [0.34, 2.84, 3.67], [7.69, 5.23, 0.09], [6.73, 1.74, 4.22], [5.79, 8.29, 4.74], [2.28, 3.71, 5.39], [6.51, 5.48, 6.19], [6.88, 4.17, 2.41], [5.64, 3.01, 6.82]], "C": [[2.84, 1.71, 2.0], [3.97, 0.79, 2.34], [7.3, 1.88, 1.59], [6.95, 3.25, 4.6], [0.96, 8.13, 5.49], [5.85, 6.85, 8.18], [7.87, 3.91, 3.62], [0.48, 6.26, 3.29], [4.33, 6.91, 8.27], [6.48, 3.88, 5.8], [4.67, 5.66, 4.15], [2.88, 3.06, 2.84], [1.42, 7.51, 8.62], [6.52, 5.54, 7.85], [2.24, 1.52, 4.64], [5.05, 6.04, 5.59], [5.84, 8.45, 1.53], [3.43, 8.12, 5.21], [1.93, 2.86, 4.09], [8.59, 1.42, 3.89], [2.27, 4.27, 2.11], [2.28, 7.66, 6.1], [8.28, 2.15, 0.67], [7.43, 1.21, 2.88], [6.23, 2.86, 8.37], [4.84, 4.56, 1.04], [5.32, 0.48, 7.53], [0.07, 4.88, 5.77], [0.79, 2.24, 1.13], [1.43, 4.8, 6.25], [0.39, 4.83, 0.16], [6.78, 7.59, 3.72], [4.0, 5.32, 6.35], [2.93, 7.51, 3.84], [8.51, 7.98, 1.51], [5.0, 7.31, 1.94], [4.82, 7.52, 5.66], [1.04, 8.45, 2.13], [3.7, 5.75, 7.65], [3.04, 6.02, 4.14], [7.99, 8.32, 7.45], [5.4, 3.5, 2.03], [7.15, 5.51, 1.6], [5.39, 0.96, 4.75], [2.73, 5.15, 8.48], [1.55, 3.1, 6.93], [4.98, 0.78, 1.16], [7.93, 6.1, 5.7], [2.76, 0.98, 8.15], [4.13, 2.83, 6.61], [3.79, 3.94, 5.69], [4.43, 3.12, 3.2]]}}, "density": {"method": "It's an input.", "g_per_cm3": 2.71}, "pressure": {"method": "The static pressure at that density, in r²SCAN+rVV10 by our DFT code.", "known_error": "It was within 1.5 GPa of VASP's in 19 films. It depends on the quench, and isn't a prediction of a deposited film's stress.", "gpa": 7.5}, "thermal_conductivity": {"method": "Calculated by the harmonic theory of Allen and Feldman, in r²SCAN+rVV10 without spin, by our plane-wave PAW DFT code. That relaxed the cell's atoms again at its volume, to 0.003 eV/Å, and found its force constants by perturbation theory, at 500 eV and the k-point (¼, ¼, ¼). They were interpolated to 4×4×4 wavevectors. The long-ranged forces of the Born charges are left out in this cell, where the filled and empty levels at that k-point, which may be a defect's, lie within 0.5 eV, and the levels there are smeared by 0.05 eV. A mode's diffusivity sums its couplings to the others by the heat flux, and we gave that sum's delta function a Gaussian's standard deviation of 2.5 meV, which is four spacings of the lower half of the modes. The modes have Bose–Einstein statistics, and the structure is frozen at every temperature. Anharmonicity, the long free paths of sound waves, any electrons' heat and a film's interfaces are left out.", "known_error": "It failed its check, and can read far too low. For 17 films of silicon nitride, silicon and carbon at room temperature, it gave a median 0.7 of the measured value, and 0.4 to 1.0 for eight in ten. It told them apart no better than one constant does. Hydrogenated silicon came out at a third of the measured value, and a bulk diamond-like carbon at under a tenth. Three carbon films read 0.8 to 1.5 at room temperature, and 0.4 to 0.9 at 100 K.", "cautions": ["Some of these results are doubtful; see the notes after them."], "at_300_k_w_per_m_k": 2.02, "along_x_y_and_z_at_300_k_w_per_m_k": [2.18, 1.97, 1.91], "by_temperature_w_per_m_k": {"100 K": 0.478, "150 K": 0.916, "200 K": 1.34, "250 K": 1.72, "300 K": 2.02, "400 K": 2.45, "500 K": 2.73, "600 K": 2.9}, "notes_on_the_results": {"cautions": ["In this cell, halving or doubling the Gaussian changes the value at 300 K by 10%.", "In this cell, halving or doubling the Gaussian changes the value at 100 K by 33%."]}}, "run_times": ["r²SCAN+rVV10 relaxation, perturbation theory and Allen–Feldman sums in our DFT code (98 atoms): 246 s on 16 vCPUs (AMD EPYC)."]}